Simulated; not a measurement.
{"title": "Diffusion of Fe through β-Ta, as an interstitial", "series": ["Fe in elemental metals, between the sites", "Guests in β-Ta, between the sites"], "method": "Plane-wave PAW DFT in our DFT code, in a neutral periodic cell of the ideal crystal, of fixed size, at 0 K, with no zero-point energy or spin–orbit coupling. The learned potential PET-OMat-S 1.0 proposed starting structures, and gives none of the values. r²SCAN relaxed them with quicker settings: a 2×2×2 k-mesh, a smearing of 0.2 eV, coarser grids, larger cores for a host's late metals, and plane waves that fade out around 390 eV. r²SCAN's energies are single points at those structures, on a 5×5×5 mesh (interpolated from a coarser one) with that cutoff at 510 eV and a search for lower electronic and magnetic states, and are extrapolated from a smearing of 0.1 eV to none. PBEsol, RPBE and optB86b-vdW gave single points on the coarse mesh, with spin only where r²SCAN has moments and with those structures stretched to each one's own lattice, and take r²SCAN's correction for the mesh. Tantalum has 13 valence electrons.", "search": "The potential found 10 forms and tried 65 paths between them. r²SCAN then made 15 relaxations, screened the saddles that could matter by single points, and made 8 climbing-image elastic bands, from bent starts. No saddle's vibrations were calculated. The search lets the guest push out a host atom that stays near, but adds no other defect to the ideal crystal. This is diffusion through the perfect lattice, while in a real film grain boundaries are often much faster.", "definitions": "The migration barrier is the highest saddle of the lowest path found on which the guest can travel without end, over the defect's lowest form. The highest saddle over the guest's own element is the solution energy plus the barrier. The guest comes from body-centred cubic Fe, whose atoms' moments, in μB, are 2.6 in r²SCAN, 2.1 in PBEsol, 2.2 in RPBE and 2.1 in optB86b-vdW. A relaxation volume is by how much the defect would swell the crystal at a fixed shape (which the bulk modulus also assumes), and directions are on the conventional cell's three axes.", "known_errors": "Against measurements, the main method's activation energies, by the lower of both routes, were 24% off on average (0.28 eV, and at worst 56% too low, for Ni in Zr) for 5 fast diffusers in Ti and Zr. Differences between guests in one host were off by 0.26 eV, which is 26% of their mean size, and 6 of the 6 over 0.3 eV had the right sign. That misses our mark for the values. The barrier wasn't checked apart from the other terms. In tests, a final mesh 1.6 times as dense moved 9 barriers by 0.01 eV on average (0.4% of their size, and 0.03 eV at most), and 21 vacancies' formation energies by 0.03 eV on average (1.4% of their size, and 0.13 eV at most). Cells of twice the size moved 14 barriers by 0.09 eV on average (3.0% of their size, and 0.39 eV at most), and 12 vacancies' formation energies by 0.07 eV on average (2.3% of their size, and 0.29 eV at most). VASP in our DFT code's place moved 7 barriers by 0.01 eV on average (0.3% of their size, and 0.02 eV at most), and 4 vacancies' formation energies by 0.01 eV on average (0.3% of their size, and 0.02 eV at most). The search can miss a lower path or form. Of 53 routes that a test searched again, twice as hard and with other potentials, 4 ended with a saddle or a resting form over 0.1 eV lower, and 2 with one that much higher, by up to 23% of the barrier. ", "host": {"name": "β-Ta", "structure": "σ type (the β phase)", "space_group": "P4_2/mnm (136)", "r²SCAN lattice constants, Å": [10.209, 10.209, 5.304], "r²SCAN bulk modulus, GPa": 203, "supercell": "120 sites, at least 14.44 Å from their images"}, "values": {"migration barrier, eV": {"r²SCAN": 1.33, "PBEsol": 1.29, "RPBE": 1.21, "optB86b-vdW": 1.26}, "solution energy, eV": {"r²SCAN": 1.86, "PBEsol": 1.27, "RPBE": 1.43, "optB86b-vdW": 1.25}, "highest saddle over the guest's own element, eV": {"r²SCAN": 3.2, "PBEsol": 2.57, "RPBE": 2.64, "optB86b-vdW": 2.51}, "highest saddle over the guest on a host's site, eV": {"r²SCAN": 3.02, "PBEsol": 2.79, "RPBE": 2.72, "optB86b-vdW": 2.69}, "directions": "That barrier is for travel in all three dimensions.", "agreement": "r²SCAN, PBEsol, RPBE and optB86b-vdW put the migration barrier from 1.21 to 1.33 eV, a spread of 9% of r²SCAN's value."}, "rates": {"about": "Each is log₁₀ of a rate in s⁻¹, as ν exp(−E/kT) with that functional's energy. ν is 2.8 THz, the frequency in a sine-shaped well of the limiting hop's r²SCAN height, length and mass. That leaves out the entropy and the number of equivalent hops, which can add two or more decades, and an error of 0.1 eV is 0.75 decades at 400 °C.", "one interstitial's passages over the highest saddle": {"100 °C": {"r²SCAN": -5.6, "PBEsol": -5.0, "RPBE": -3.9, "optB86b-vdW": -4.6}, "400 °C": {"r²SCAN": 2.5, "PBEsol": 2.8, "RPBE": 3.4, "optB86b-vdW": 3.0}, "800 °C": {"r²SCAN": 6.2, "PBEsol": 6.4, "RPBE": 6.7, "optB86b-vdW": 6.5}}}, "the lowest form, in r²SCAN": {"form": "The guest lies off the sites, 1.68 Å from the nearest.", "guest's nearest atoms' distances, Å": {"Ta": [2.17, 2.33, 2.33, 2.46, 2.46]}, "guest's Bader charge, e": -1.41, "guest's Bader volume, Å³": 15.2, "guest's moment, μB": 0.0, "relaxation volume, Å³": 12.0, "atoms around the guest (x y z from it, Å)": "Ta 1.53 -1.53 0.00; Ta -1.27 1.27 1.49; Ta -1.27 1.27 -1.49; Ta -1.48 -1.96 0.00; Ta 1.96 1.48 0.00; Ta -0.40 -1.54 -2.60; Ta -0.40 -1.54 2.60; Ta 1.54 0.40 -2.60; Ta 1.54 0.40 2.60"}, "the highest saddle, in r²SCAN": {"on a hop in which": "the guest moves 3.29 Å", "guest's nearest atoms' distances, Å": {"Ta": [2.22, 2.32, 2.35, 2.35, 2.37]}, "guest's Bader charge, e": -1.28, "guest's Bader volume, Å³": 14.9, "guest's moment, μB": 0.29, "relaxation volume, Å³": 14.9, "atoms around the guest (x y z from it, Å)": "Ta -1.86 1.21 0.07; Ta -0.51 -1.79 -1.38; Ta 0.68 -1.59 1.59; Ta 1.25 1.45 1.37; Ta 1.77 0.34 -1.54; Ta -1.31 0.85 -2.58; Ta -1.31 0.83 2.65; Ta -2.11 -2.07 1.36; Ta 0.82 3.01 -1.30"}, "path": {"about": "Energies here are r²SCAN's with the quicker settings, over form A, which is the lowest with the final ones. These hops can be repeated without end, and each round advances the guest by 5.1 Å along [0 1 0] on average.", "forms": {"A": {"energy, eV": 0.0, "form": "The guest lies off the sites, 1.68 Å from the nearest."}, "B": {"energy, eV": 0.32, "form": "The guest lies off the sites, 1.67 Å from the nearest."}, "C": {"energy, eV": 1.21, "form": "The guest lies off the sites, 1.68 Å from the nearest."}, "D": {"energy, eV": 0.48, "form": "The guest lies off the sites, 1.74 Å from the nearest."}}, "hops": [{"from": "B", "to": "C", "in which": "the guest moves 3.29 Å", "top, eV": 1.32}, {"from": "C", "to": "D", "in which": "the guest moves 1.46 Å", "top, eV": 1.25}, {"from": "D", "to": "C", "in which": "the guest moves 1.46 Å", "top, eV": 1.25}, {"from": "C", "to": "B", "in which": "the guest moves 3.29 Å", "top, eV": 1.32}]}, "run_times": ["r²SCAN relaxation of the perfect supercell, in our DFT code (120 atoms): 214 s on 16 vCPUs (AMD EPYC).", "r²SCAN single points at the full cutoff, on the fine mesh with a search for lower electronic states, and on the coarse mesh, in our DFT code (120 atoms): 2,134 s on 16 vCPUs (AMD EPYC).", "single points in PBEsol, RPBE, optB86b-vdW, in our DFT code (120 atoms): 274 s on 8 vCPUs (AMD EPYC).", "relaxations of a reference crystal or molecule in each functional, in our DFT code, 6 runs (1 to 30 atoms): 5 to 160 s each on 8 vCPUs (AMD EPYC).", "a search for forms and paths with the learned potential PET-OMat-S 1.0, which only proposes structures (121 atoms): 1,015 s on 8 vCPUs (AMD EPYC).", "a stretch of the search for the lowest path, which is many r²SCAN relaxations and elastic bands, in our DFT code (121 atoms): 2,030 s on one H100.", "r²SCAN single points at the full cutoff, on the fine mesh with a search for lower electronic states, and on the coarse mesh, in our DFT code, 4 runs (121 atoms): 50 to 80 s each on one H100.", "single points in PBEsol, RPBE, optB86b-vdW, in our DFT code (121 atoms): 109 s on one H100."]}